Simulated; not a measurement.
{"formula": "MgHgSeS", "space_group": "R3m", "property": "lattice thermal conductivity", "of": {"temperature_K": 600}, "method": {"name": "the phonons' Boltzmann equation with three-phonon, four-phonon and isotope scattering, and wave-like tunnelling between branches, on forces from r²SCAN+rVV10", "program": "The DFT code, phono3py 4.13 and FourPhonon 1.3, with our own scripts for the force constants", "known_error": "In our tests near 300 K, some in PBEsol, crystals that were too anharmonic for this method or had imaginary modes came out at 0.3 to 4 times the measured value."}, "notes": ["Mg and Hg are ordered here on sites with like surroundings, over which a real sample may mix them at random. The conductivity is the ordered model's. Scattering by disorder is left out, so the disordered alloy's may be several times lower, above all where it mixes unlike masses.", "Wavevectors q are in the reciprocal axes of the conventional cell.", "The values leave out spin–orbit coupling.", "The remaining notes are on the crystal's structure and ground state.", "Without spin–orbit coupling, a narrow gap in r²SCAN+rVV10 of a compound of Sb, Te, Hg or Tl can be too wide as well as too narrow."], "caution": "Some of these results are doubtful; see the notes after them.", "values": {"conductivity_W_per_m_K": null}, "structure": {"cell": {"a": 4.172, "c": 20.421}, "sites": [["Mg", "3a", 0, 0, 0], ["Hg", "3a", 0, 0, 0.4888], ["Se", "3a", 0, 0, 0.8739], ["S", "3a", 0, 0, 0.3639]], "relaxed_in": "r²SCAN+rVV10", "starting_structure": "a calculated one from the Alexandria database"}, "ground_state": {"method": "r²SCAN+rVV10", "program": "dft", "energy_above_hull_meV_per_atom": 99, "magnetic_order": "none"}, "notes_on_the_results": {"notes": ["The conductivity isn't settled, since in displacements as large as thermal motion's at 600 K the cubic forces are 34.6% of the harmonic ones, and we trust force constants of the lattice at rest only up to 30%. The fitted force constants give no imaginary phonon.", "Its phonons' widths are on average 23.6% of their frequencies, counting none as over 100%, where we trust this perturbation theory only up to 8%. Without four-phonon scattering, whose calculated rates are unsure once they are so high, the mean width would be 8.8%. The solution itself came to 0.79 W/(m K), as a mean over directions. That and the figures below may be far off, and count as no values. In our tests, crystals that were too anharmonic mostly came out at 0.4 to 0.9 times their measured conductivities, but CuI at 4 times. The force constants were fitted to the forces in 150 randomly displaced supercells, with Born charges found by perturbation theory with r²SCAN.", "By direction, the solution came to 1.00 W/(m K) in the plane of a and b, and 0.36 along c.", "The heat capacity is 1.58 MJ/(m³ K). In displacements as large as classical thermal motion's, the cubic forces are 35% of the harmonic ones. The strongest bonds set that figure, which says little of a loosely held atom. Over all the modes, most of which carry little heat, the phonons' widths are on average 23.6% of their frequencies, and would be 8.8% without four-phonon scattering. Four-phonon collisions make 51% of the scattering of those that carry the heat.", "Half of the heat is carried by phonons below 99 cm⁻¹, and nine tenths below 216, in a spectrum that reaches 349. Half is carried by free paths of over 2.4 nm, in modes that hold 4.6% of the heat capacity. Half is carried by phonons that are faster than 2.8 km/s, and half by those that live longer than 0.80 ps. These medians follow whichever modes still carry the heat, so more scattering can raise them. Those figures are of the mean over directions. In the worst one, half of the heat is carried by modes that hold 0.36% of the heat capacity, and the carriers' velocities have a median component that way of 1.2 km/s, and their lifetimes a median of 1.6 ps. In the best, those are 2.7%, 2.4 km/s and 0.76 ps.", "By frequency, in steps of 50 cm⁻¹ from zero, the shares of the heat are 19, 33, 27, 7, 6, 3 and 5%. By branch, counted from the lowest at each wavevector, the first 6 carry 3, 9, 9, 37, 21 and 2%, and the other 6 together 19%.", "These are the 8 modes with the largest shares of the heat on this mesh of 3,249 wavevectors, each with its number of equivalent wavevectors, its frequency, speed and lifetime, and their joint share: branch 2 at q = (1/19, 0, 0), ×6, 8 cm⁻¹, 1.9 km/s, 38 ps, 3.2%; branch 3 at q = (1/19, 0, 0), ×6, 18 cm⁻¹, 3.0 km/s, 7.2 ps, 1.5%; branch 5 at q = (1/19, 2/19, 1/3), ×12, 91 cm⁻¹, 5.2 km/s, 1.1 ps, 0.9%; branch 5 at q = (1/19, 2/19, 2/3), ×12, 94 cm⁻¹, 5.1 km/s, 1.1 ps, 0.8%; branch 2 at q = (0, 1/19, 1/3), ×6, 15 cm⁻¹, 2.0 km/s, 8.2 ps, 0.7%; branch 5 at q = (1/19, 1/19, 2/3), ×12, 70 cm⁻¹, 5.0 km/s, 0.92 ps, 0.7%; branch 5 at q = (2/19, 1/19, 4/3), ×12, 98 cm⁻¹, 4.6 km/s, 1.1 ps, 0.7%; branch 5 at q = (1/19, 1/19, 1/3), ×12, 67 cm⁻¹, 5.0 km/s, 0.86 ps, 0.7%. The modes nearest Γ also stand for the longer waves that the mesh misses, so their shares, and those of the lowest frequencies, depend on the mesh. The four-phonon rates are sampled at random, so the lifetime and share of a mode that is scattered mostly that way can be far off.", "It would be 104% higher without four-phonon scattering, the same with one isotope of each element, and 1% lower by relaxation times, which treat every collision as resisting the flow. The rise without four-phonon scattering is more than those collisions' share suggests, partly since it rests on modes with little other scattering, which are sampled coarsely. Tunnelling between modes gives 30% of it, or 0.23 W/(m K), which is left out of the shares of the heat above. Our own correction for the longest sound waves, which phono3py's mesh samples poorly, gives 2% of the conductivity. In grains of 100 nm, whose walls scatter every phonon, it is 0.76 W/(m K), or 96% as much. Of the heat in those grains, tunnelling aside, half is carried below 100 cm⁻¹ and nine tenths below 220, and the lowest three branches carry 19%. With the bulk crystal's tunnelling, the conductivity within such a grain is 0.97 W/(m K) along a, 0.97 along b and 0.35 along c. Tunnelling isn't calculated again for the mean values without four-phonon scattering, with one isotope of each element and in grains, but is held at 0.23 W/(m K).", "By the fitted force constants, the lowest optical mode at Γ is 37 cm⁻¹, moving the atoms mostly perpendicular to c, with 45% of its kinetic energy on S, 35% on Mg and 20% on Hg; and the lowest mode of the waves that double the cell, at q = (0, 1/2, 1), is 8 cm⁻¹, moving the atoms mostly perpendicular to c, with 82% of its kinetic energy on Hg and 18% on Se. Under 40 cm⁻¹ the fit can be off by tens of cm⁻¹, and can hide a weak instability.", "At 600 K its phonons are strongly damped. Heat then also shifts their frequencies, which is left out, and can change the value by a third or more.", "In its harmonic spectrum, by frozen waves, a mode at Γ or on the zone's boundary is too soft, beside the calculation's noise, to be sure of its frequency or that it's real."]}, "run_times": {"this_property": ["Drawing of randomly displaced supercells: 2 s on 4 vCPUs (Intel Xeon).", "r²SCAN+rVV10 single point, 62 runs: from 9 s (32 atoms, 2×2×2 k-mesh) to 29 s (32 atoms, 24 k-points) on 16 vCPUs (AMD EPYC), summing to 13 min.", "r²SCAN+rVV10 single point, 92 runs: from 8 s (16 atoms, 2×2×2 k-mesh) to 29 s (28 atoms, 8 k-points) on 4 vCPUs (AMD EPYC), summing to 29 min.", "r²SCAN DFPT permittivity and Born charges with their ground state (4 atoms, 392 k-points, further k-points of its own for the field's response): 20 s on 16 vCPUs (AMD EPYC).", "phono3py and FourPhonon, phonon Boltzmann transport with three-phonon scattering and randomly sampled four-phonon processes, after a fit of force constants to given forces (4 atoms, 3,249 three-phonon q-points): 2.5 min on 16 vCPUs (AMD EPYC).", "Together these used 6.3 vCPU-hours."]}}